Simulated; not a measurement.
{"formula": "Zn4InSe5", "space_group": "R3m", "property": "orbital make-up of the electronic states", "method": {"name": "r²SCAN+rVV10, with Löwdin's projections of the states", "program": "our DFT code", "known_error": "In our tests on 61 crystals, our DFT code and VASP agreed within 0.05 eV on a centre and 1 point on a share nine times in ten, but another choice of orbitals often changes a share by 10 to 60% of itself, and typically moves a centre by 0.1 eV, or by 0.3 for an early metal's d and 0.7 for a metal's p."}, "notes": ["Our DFT code projects the states on free atoms' orbitals, made orthogonal by Löwdin's method, and our own script averages over energy, so counts and shares are approximate.", "A shell's centre is the mean energy of the middle 80% of its filled states, over all its element's atoms, and its marks are the means around their 10% and 90% points. Its count includes its share of the bonds, so a formally empty shell has one too.", "In our tests against measurement (in arXiv:1505.05245 and arXiv:2007.11150), r²SCAN put the d states of Zn and Cd 1.6 to 3.2 eV too high.", "Energies are from the Fermi level, and states are counted down to −17 eV. A shell may have gaps between its marks, so its centre is a mean and needn't be a level. Weight in a distant band can pull a mark far out, and the centre too.", "Densities of states are of both spins, and are converged to about 5%, except beside narrow peaks and in dips. Those at the Fermi level are averaged over about 0.1 eV, so beside a steep edge they take in its tail.", "The rest of the states lies in shells that aren't named, such as most elements' outer s, or in no orbital, as between the atoms. Most metals' empty p shells aren't projected on, so their neighbours' counts and shares take in part of that weight.", "These states are calculated without spin–orbit coupling, which would split In 5p and Se 4p."], "caution": "The crystal's structure or ground state is in some doubt; see the notes after the results.", "values": {"filled_shells": {"Zn 3d": {"electrons_per_atom": 10.0, "centre_eV": -7.77, "lower_mark_eV": -8.1, "upper_mark_eV": -7.2}, "In 5s": {"electrons_per_atom": 1.4, "centre_eV": -4.96, "lower_mark_eV": -9.2, "upper_mark_eV": -0.2}, "In 5p": {"electrons_per_atom": 1.4, "centre_eV": null, "lower_mark_eV": null, "upper_mark_eV": -2.1}, "Se 4p": {"electrons_per_atom": 5.0, "centre_eV": -3.88, "lower_mark_eV": -6.8, "upper_mark_eV": -2.2}}, "states_at_the_fermi_level_per_eV_per_atom": 0.099, "mean_states_per_eV_per_atom_in_ranges_from_the_fermi_level": {"−1.5 to 0 eV": 0.07, "−0.3 to 0 eV": 0.26, "0 to 0.3 eV": 0.13, "0 to 1.5 eV": 0.11}, "shares_at_the_fermi_level_percent": {"Se 4p": 47, "In 5s": 34, "In 5p": 8, "Zn 3d": 1, "the rest": 10}, "states_at_the_fermi_level_per_eV_per_atom_of_its_element": {"Zn 3d": 0.002, "In 5s": 0.34, "In 5p": 0.084, "Se 4p": 0.093}}, "structure": {"cell": {"a": 4.016, "c": 52.073}, "sites": [["Zn", "3a", 0, 0, 0], ["Zn", "3a", 0, 0, 0.1866], ["Zn", "3a", 0, 0, 0.3955], ["Zn", "3a", 0, 0, 0.7911], ["In", "3a", 0, 0, 0.5918], ["Se", "3a", 0, 0, 0.1395], ["Se", "3a", 0, 0, 0.3482], ["Se", "3a", 0, 0, 0.5354], ["Se", "3a", 0, 0, 0.7439], ["Se", "3a", 0, 0, 0.9526]], "relaxed_in": "r²SCAN+rVV10", "starting_structure": "a calculated one from the Alexandria database"}, "ground_state": {"method": "r²SCAN+rVV10", "program": "our DFT code", "energy_above_hull_meV_per_atom": 109, "magnetic_order": "antiferromagnetic", "kind_of_order_is_decided_in_this_method": false}, "notes_on_the_results": {"notes": ["Part of In 5p lies far down, among the s bands, which pull its lower mark down to −14.1 eV, and can pull its centre too, which comes out at −5.72 eV, so neither is given as a value.", "Within 1.5 eV of the Fermi level the density of states, per eV and atom and averaged over about 0.1 eV, is highest (0.30) at −0.25 eV. It stays above half of that from −0.38 to −0.03 eV. Unaveraged, it is under 0.002, as in a gap or a very light band, from about −1.37 to −0.77 eV.", "The remaining notes are on the crystal's structure and ground state.", "The magnetic order is undecided, since the lowest states are too close to rank with confidence. DFT often gives a metal weak moments that the real one lacks, so this one's may not be real."]}, "run_times": {"this_property": ["Our DFT code, r²SCAN+rVV10 single point with density of states (20 atoms, 10×10×10 k-mesh, 19×19×19 k-mesh for the density of states, spin-polarised): 22 min on 16 vCPUs (AMD EPYC)."]}}